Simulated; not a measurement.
{"formula": "CuSbSe2", "space_group": "Pnma", "property": "surface energy and band edges", "of": {"face": "(1 0 0)", "termination": "2 Se, with Sb at 0.65 Å beneath it as cut"}, "method": {"name": "r²SCAN+rVV10 on a slab, with HSE06 for the band edges that are marked so", "program": "dft", "known_error": "In our tests on ten faces, ionisation energies were on average 0.4 eV off in HSE06 and 0.8 in r²SCAN, and up to 1.1 and 1.7 too low (MgO), and seven faces' affinities 0.3 and 0.4 eV off on average, and up to 0.9 and 1.2; the surface energy is untested."}, "notes": ["The band edges are the crystal's own, and leave out the face's states in the gap.", "Layers, chains or molecules can stay where the learned potential left them, with forces under the limit, so the outer atoms' moves are unsure.", "The cut breaks 3.4 Cu–Se (2.38 Å) and 3.4 Sb–Se (2.60 Å) bonds per nm², for the two new faces together.", "The slab is bare and stoichiometric. A learned potential (PET-OMat) chose its cut and starting positions, from which r²SCAN+rVV10 relaxed it, with its middle held. A reconstruction may have been missed.", "The values leave out spin–orbit coupling.", "The remaining notes are on the crystal's structure and ground state.", "r²SCAN+rVV10 puts Cu's and Ag's filled d levels too high, so such a compound's gap is typically 0.6 to 1.1 eV too narrow, and can close."], "values": {"surface_energy_J_per_m2": 0.53, "ionisation_energy_eV": 5.06, "electron_affinity_eV": 4.36, "ionisation_energy_hse06_eV": 5.39, "electron_affinity_hse06_eV": 4.19, "gap_at_face_eV": 0.19, "empty_surface_states_below_conduction_bottom_eV": 0.51, "tensile_surface_stress_averaged_over_directions_N_per_m": 1.2, "outer_atoms_move_out_from_slab_middle_A": {"Se": 0.13}}, "measured": ["Measured on CuSbSe2 (Pnma): electron affinity 3.84 eV (hydrazine solution-processed film, from valence band edge plus gap).", "Measured on CuSbSe2 (Pnma): ionisation energy 4.88 eV (hydrazine solution-processed film)."], "structure": {"cell": {"a": 6.347, "b": 3.969, "c": 14.923}, "sites": [["Cu", "4c", 0.2462, 0.25, 0.1716], ["Sb", "4c", 0.2749, 0.25, 0.9404], ["Se", "4c", 0.1213, 0.25, 0.3236], ["Se", "4c", 0.3756, 0.25, 0.5972]], "relaxed_in": "r²SCAN+rVV10", "starting_structure": "a calculated one from the Materials Project", "slab": {"atoms": 48, "thickness_A": 19.0, "surface_cell": {"a": 3.97, "b": 14.92, "gamma": 90.0}}}, "ground_state": {"method": "r²SCAN+rVV10", "program": "dft", "energy_above_hull_meV_per_atom": 0, "magnetic_order": "none"}, "run_times": {"this_property": ["The learned potential PET-OMat, first guess at the structure, which DFT may not use (16 atoms): 12 s on 4 vCPUs (AMD EPYC).", "The learned potential PET-OMat, screening and relaxations of candidate slabs, 3 runs (at most 128 atoms): from 1.7 min (1 face) to 4.5 min (14 faces) on 16 vCPUs, summing to 8.1 min.", "r²SCAN+rVV10 relaxation in a fixed cell, 2 runs (16 atoms, 24 k-points, cell with vacuum): 39 s (5 steps) and 56 s (7 steps) on 4 vCPUs (Intel Xeon 6975P-C).", "r²SCAN+rVV10 relaxation in a fixed cell, 6 runs (cell with vacuum): from 24 s (32 atoms, 24 k-points, 4 steps) to 4.4 min (80 atoms, 12 k-points, 6 steps) on 16 vCPUs, summing to 9.8 min.", "r²SCAN+rVV10 single point, 6 runs (16 atoms): from 20 s (15 k-points, cell with vacuum) to 46 s (40 k-points, cell with vacuum) on 4 vCPUs (Intel Xeon), summing to 3.1 min.", "r²SCAN+rVV10 single point, 9 runs: from 11 s (32 atoms, 10 k-points, cell with vacuum) to 2.1 min (80 atoms, 16 k-points, cell with vacuum) on 16 vCPUs, summing to 6.7 min.", "r²SCAN+rVV10 single point with band energies, 4 runs (cell with vacuum): from 61 s (32 atoms, 40 k-points, bands at 26 k-points) to 6.2 min (80 atoms, 16 k-points, bands at 15 k-points) on 16 vCPUs (Intel Xeon), summing to 11 min.", "r²SCAN+rVV10 single point with band energies (16 atoms, 64 k-points, bands at 1 k-point): 29 s on 4 vCPUs (Intel Xeon).", "HSE06 single point with band energies (16 atoms, 64 k-points, bands at 3 k-points): 58 s on 32 vCPUs (AMD EPYC).", "HSE06 single point, 4 runs (cell with vacuum): from 39 s (16 atoms, 15 k-points) to 2.8 min (48 atoms, 5 k-points) on 16 vCPUs, summing to 7.0 min.", "Together these used 12 vCPU-hours.", "These runs were for 4 cuts of its faces together."]}}